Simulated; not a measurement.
{"formula": "FeNb4S8", "space_group": "P6_3/mmc", "property": "pair of antisites", "of": {"defect": "Fe and Nb on each other's sites", "charge": 0}, "method": {"name": "r²SCAN supercell, relaxed in a fixed cell", "program": "dft", "known_error": "It wasn't checked against measurement; in our tests larger cells changed it by up to 0.52 eV, and may change it by more where the two atoms aren't neighbours or leave their sites."}, "notes": ["Two nearby atoms of unlike elements, from among Fe and Nb, were exchanged in an antiferromagnetic supercell of 104 atoms that repeats every 13.4 Å, and all atoms were relaxed in the fixed cell.", "An element's sites are numbered in the order in which the structure lists them.", "The remaining notes are on the crystal's structure and ground state.", "Without a U, r²SCAN can turn an insulating sulfide or selenide with moments into a metal, as r²SCAN did GaV₄S₈ in our tests, though most such metals had no gap in HSE06 either.", "r²SCAN can give a metal moments that are too large, or that the real one lacks, and can choose the wrong order."], "caution": "The crystal's structure or ground state is in some doubt; see the notes after the results.", "structure": {"cell": {"a": 6.707, "c": 12.121}, "sites": [["Fe", "2a", 0, 0, 0], ["Nb", "2b", 0, 0, 0.25], ["Nb", "6h", 0.4946, 0.9892, 0.25], ["S", "4f", "1/3", "2/3", 0.1196], ["S", "12k", 0.1676, 0.3352, 0.6221]], "relaxed_in": "r²SCAN", "starting_structure": "a calculated one from the Materials Project"}, "values": {"energy_to_exchange_two_nearby_atoms_eV": 1.65}, "ground_state": {"method": "r²SCAN", "program": "dft", "energy_above_hull_meV_per_atom": 0, "magnetic_order": "antiferromagnetic"}, "notes_on_the_results": {"notes": ["The cheapest pair is Fe–Nb1 (3.03 Å), whose exchange takes 1.65 eV.", "The mean distance to the atoms that were nearest to each site goes from 2.45 to 2.46 Å with Nb on Fe's site (6 S) and from 2.49 to 2.47 Å with Fe on Nb1's site (6 S, which end at 2.39 to 2.56 Å).", "The exchanged atoms' moments: Nb +0.4 μB, against +0.0 on its own site; Fe +3.0 μB, against −3.5 on its own site. Each is counted in a sphere whose size follows the atom's shortest bond, so part of a change can come from that. It has a net moment of 4.43 μB.", "A learned potential (PET-OMat) gave DFT its first guesses. It finds the crystal itself ready to distort, which may be its own error, so it didn't look for other minima, and one may be lower. Also relaxed: Fe–Nb2 (4.52 Å), 0.02 eV higher; another Fe–Nb2 (4.52 Å), 0.02 eV higher.", "The remaining notes are on the crystal's structure and ground state.", "Learned potentials relaxed some other structures of this formula and put them higher, and DFT didn't calculate them, so one may still be lower."]}, "run_times": {"this_property": ["The learned potential PET-OMat, relaxations of a supercell with an antisite pair (104 atoms, 3 defect positions): 42 s on 16 vCPUs (AMD EPYC).", "r²SCAN relaxation in a fixed cell, 6 runs (104 atoms, 2×2×2 k-mesh, spin-polarised): from 1.9 min (4 steps) to 15 min (9 steps) on 16 vCPUs (Intel Xeon), summing to 42 min.", "r²SCAN single point, 10 runs (spin-polarised): from 27 s (52 atoms, 16 k-points) to 22 min (104 atoms, 96 k-points) on 16 vCPUs (Intel Xeon), summing to 56 min.", "r²SCAN single point, 2 runs (104 atoms, 96 k-points, spin-polarised): 18 to 23 min each on 32 vCPUs.", "Together these used 48 vCPU-hours.", "Its runs, timed or not, include those on the perfect crystal."]}}